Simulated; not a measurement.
{"formula": "Cs4KAg3F12", "space_group": "I4/mmm", "property": "altermagnetism and spin splitting", "method": {"name": "r²SCAN", "program": "dft", "known_error": "Its classing of a given order agreed with a second analysis for all 137 antiferromagnets in our tests, so it is as sure as the calculated order and structure."}, "notes": ["These values belong to the calculated collinear order, which may well not be the real one, and another order would have others.", "The remaining notes are on the crystal's structure and ground state.", "r²SCAN can choose the wrong magnetic order, or give one to a crystal that really has none."], "caution": "The crystal's structure or ground state is in some doubt; see the notes after the results.", "values": {"is_altermagnet": false, "largest_spin_moment_within_a_sphere_μB": 0.86}, "structure": {"cell": {"a": 9.127, "c": 8.903}, "sites": [["Cs", "8f", 0.25, 0.25, 0.25], ["K", "2a", 0, 0, 0], ["Ag", "2b", 0, 0, 0.5], ["Ag", "4c", 0, 0.5, 0], ["F", "4d", 0, 0.5, 0.25], ["F", "4e", 0, 0, 0.2706], ["F", "8i", 0.2772, 0, 0], ["F", "8j", 0.266, 0.5, 0]], "relaxed_in": "r²SCAN", "starting_structure": "a calculated one from the Alexandria database"}, "ground_state": {"method": "r²SCAN", "program": "dft", "energy_above_hull_meV_per_atom": 4, "magnetic_order": "antiferromagnetic", "kind_of_order_is_decided_in_this_method": false}, "notes_on_the_results": {"notes": ["In the calculated order, spins are opposed in all of the Ag2–Ag2 pairs at 4.45 Å and in none of the Ag1–Ag2 pairs at 4.56 Å. An element's sites are numbered as they come in the structure. The real crystal's pattern can be another.", "It isn't an altermagnet, since a translation takes one spin's atoms to the other's, which makes the two spins' bands the same at every k-point. None of the orders that were searched is one.", "The remaining notes are on the crystal's structure and ground state.", "The crystal's relaxation began in space group Im-3m with 20 atoms in the primitive cell, and didn't keep that symmetry.", "The magnetic order is undecided, since the states that were compared may fill their orbitals differently.", "Against the structure on which the magnetic orders were first compared, the lowest one's relaxation strains the crystal by up to 1.3% and shifts atoms by up to 0.14 Å.", "Without a U, the gap in r²SCAN of a compound with moments on an open d shell can be several times too narrow."]}}